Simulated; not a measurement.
{"molecule": "VCl3(OEt)", "what": "How trichloro(ethoxo)vanadium ionises, takes up an electron and breaks into ions, in the gas", "formula": "C2H5Cl3OV", "ligands": {"OEt": "ethoxo"}, "about": "Each species is calculated as one molecule in vacuum, in its lowest form found. Molecules are chosen to fill series, and some have never been made.", "series": ["The ions of MCl3(OEt), in the gas", "The ions of VCl3X, in the gas", "Ions by the loss of Cl from MCl3(OEt), in the gas", "Ions by the loss of Cl from VCl3X, in the gas", "Ions by the loss of OEt from MCl3(OEt), in the gas", "Ions by the loss of X from VCl3X, in the gas"], "method": {"program": "PySCF 2.15.1, with density fitting. Our own code converges most of its orbitals, by direct minimisation, moves the atoms, and does some of its sums in a faster order.", "structures": "Relaxed in ωB97X-D3(BJ) and def2-TZVP (def2-SVP on C and H past 12 atoms), with core potentials beyond Kr, and with diffuse s and p functions for an anion. Differences of its forces gave the harmonic vibrations. Hirshfeld's charges and spins rest on spherical, spin-restricted Hartree–Fock atoms in their ground configurations, with fractional fillings.", "search": "A neutral's shapes, conformers and spins were searched with the learned potential OrbMol-v2, and then with DFT. Each ion was relaxed in its likely spins, first in def2-SVP, from the neutral's structure, from forms that the potential proposed and, with up to 8 atoms, from stretched and bent ones. It's the lowest form that any start reached, even if its bonds changed. Other isomers weren't searched for, and may lie lower.", "energies": "Differences of single points on those structures, with all electrons and scalar relativity (X2C), in x2c-TZVPPall with diffuse s, p and d functions (on H, x2c-TZVPall with a diffuse s). Each electronic state is the lowest found in ωB97X-D3(BJ), and the other methods start from it. Open shells are unrestricted, and so is a singlet where that was found to lower it. The main method is ωB97M-V, whose VV10 term is added after convergence, and B2GP-PLYP is a double hybrid. Each species has the spin that is lowest in ωB97M-V, unless all three other functionals put another lower. PBE0, and r²SCAN more so, tend to spread a hole or an extra electron too widely, which makes such ions too stable. An anion counts only if it holds its electron, in ωB97M-V and at its own structure, since the energy of one that doesn't depends on the basis.", "CCSD(T)": "On BHandHLYP's determinant of the same state, in x2c-QZVPPall with diffuse s to f functions (on H, x2c-TZVPPall with diffuse s and p). The empty orbitals are cut to the natural ones with fillings over about 10⁻⁴, and MP2 adds the rest. The valence is correlated, with the outer core of groups 1 to 12 and the filled d shell of groups 13 and 14. It isn't extrapolated to a complete basis.", "shared_terms": "Every method's value includes the same spin–orbit shift, from two-component X2C with Boettger's screening, in a split-valence basis, with 30% exact and 70% non-collinear Slater exchange, whose spin part is scaled where a transition metal's spin would otherwise change. In tests that scaling itself lowered a state by up to 0.14 eV (2% of an ionisation energy), and which states had it isn't recorded. The shift can also miss much of a degenerate level's lowering, which matters most in small radicals of heavy metals. Adiabatic values and thresholds are for 0 K, with the same unscaled zero-point energies. Vertical ones have none. An affinity is positive where the anion lies below the neutral.", "neutrals_whose_search_was_refined_in_PBE0-D3(BJ)_in_dft": ["VCl3(OEt)", "VCl3", "OEt"]}, "checks_against_measurements": ["On 24 measured vertical ionisation energies of transition metals' compounds (d⁰ and d¹⁰ halides and oxides, metallocenes and two carbonyls), ωB97M-V is off by a mean of 0.22 eV (2.3%), which passes the limit of 5% that was set beforehand, as do its trends. It had no case like this one, so this counts as unchecked.", "On 23 measured adiabatic ionisation energies of transition metals' compounds (small oxides, carbonyls, Cp compounds and three monofluorides), ωB97M-V is off by a mean of 0.22 eV (2.9%), which passes the limit of 5% that was set beforehand, as do its trends. It had no case like this one, so this counts as unchecked.", "On 36 measured adiabatic electron affinities of transition metals' compounds (mostly oxides and carbonyls, with only two halides), ωB97M-V is off by a mean of 0.20 eV (9.8%), which passes the limit of 12% that was set beforehand, as do its trends. It had no case like this one, so this counts as unchecked.", "On 14 measured vertical detachment energies (two thirds of them of metal halides' closed-shell anions), ωB97M-V is off by a mean of 0.13 eV (2.7%), but that is too few to judge. It gave no value for 1 more. Its mean signed error is -2.0%, and its largest is 0.22 eV. Its differences between related molecules are 17% off, and 5 of the 5 that are clearly not zero have the right sign. The other methods' mean errors are PBE0-D3(BJ) 11.1% on 14, r²SCAN-D4 15.0% on 14, B2GP-PLYP-D3(BJ) 5.4% on 14, CCSD(T) 1.2% on 14.", "On 16 measured thresholds of dissociative ionisation (of halomethanes, three hydrides and three carbonyls), ωB97M-V is off by a mean of 0.25 eV (2.1%), which passes the limit of 3% that was set beforehand, as do its trends. It had no case like this one, so this counts as unchecked.", "Vertical affinities and the other thresholds have no check of their own."], "check_of_the_search": "120 of these molecules, of up to 25 atoms, were drawn at random and calculated again from other starts, with twice the search. Of 63 main-group ones, 59 kept their ionisation energies and adiabatic affinity within 0.05 eV (about 0.5% of an ionisation energy), and in 1 a value changed by over 0.2 eV or only one search found the ion. Of 57 with a transition metal, 54 kept their ionisation energies and adiabatic affinity within 0.05 eV (about 0.5% of an ionisation energy), and in none a value changed by over 0.2 eV or only one search found the ion.", "check_in_a_second_code": "Psi4 1.11 repeated ωB97M-V's single points for 56 small molecules drawn at random, from its own first guess and with no search for the electronic state. Of 99 adiabatic ionisation energies and affinities, 88 agree within 0.02 eV (about 0.2% of an ionisation energy, or 1% of an affinity), and 9 differ by over 0.1 eV. In 8 of those Psi4's total energies are the higher, as they would be if it stopped in a higher state. The median difference is 0.3 meV. ", "doubts": ["Some of these results are doubtful; see the notes after them."], "ionisation": {"vertical_ionisation_energy": {"eV": {"ωB97M-V": 9.17, "PBE0-D3(BJ)": 8.87, "r²SCAN-D4": 8.26, "B2GP-PLYP-D3(BJ)": 7.87, "CCSD(T)": 8.45}, "agreement": "They agree on its sign, and span 1.30 eV (14% of ωB97M-V's).", "of_which_eV": {"spin–orbit": 0.0}}, "adiabatic_ionisation_energy": {"eV": {"ωB97M-V": 8.72, "PBE0-D3(BJ)": 8.46, "r²SCAN-D4": 7.99, "B2GP-PLYP-D3(BJ)": 7.67, "CCSD(T)": 8.15}, "agreement": "They agree on its sign, and span 1.05 eV (12% of ωB97M-V's).", "of_which_eV": {"zero-point": 0.02, "spin–orbit": 0.0}}, "the_ion's_relaxation_from_the_neutral's_structure_in_ωB97M-V_eV": -0.46, "the_orbital_that_is_emptied_in_ωB97M-V": {"percent_on": {"V 3d": 70, "Cl 3p": 23, "beyond the free atoms' filled and partly filled shells": 4}, "rms_radius_Å": 1.4, "without_that_electron_it_is_a": "singlet"}}, "attachment": {"vertical_electron_affinity": {"eV": {"ωB97M-V": 2.81, "PBE0-D3(BJ)": 2.59, "r²SCAN-D4": 2.2, "B2GP-PLYP-D3(BJ)": 2.33, "CCSD(T)": 2.5}, "agreement": "They agree on its sign, and span 0.61 eV (22% of ωB97M-V's).", "of_which_eV": {"spin–orbit": 0.0}}, "adiabatic_electron_affinity": {"eV": {"ωB97M-V": 3.47, "PBE0-D3(BJ)": 3.19, "r²SCAN-D4": 2.81, "B2GP-PLYP-D3(BJ)": 2.95, "CCSD(T)": 3.08}, "agreement": "They agree on its sign, and span 0.66 eV (19% of ωB97M-V's).", "of_which_eV": {"zero-point": 0.04, "spin–orbit": 0.0}}, "anion's_vertical_detachment_energy": {"eV": {"ωB97M-V": 4.01, "PBE0-D3(BJ)": 3.7, "r²SCAN-D4": 3.21, "B2GP-PLYP-D3(BJ)": 3.39, "CCSD(T)": 3.57}, "agreement": "They agree on its sign, and span 0.80 eV (20% of ωB97M-V's).", "of_which_eV": {"spin–orbit": 0.0}}, "the_ion's_relaxation_from_the_neutral's_structure_in_ωB97M-V_eV": -0.62, "the_extra_electron's_orbital_in_the_relaxed_anion_in_ωB97M-V": {"percent_on": {"V 3d": 72, "Cl 3p": 18, "O 2p": 7, "beyond the free atoms' filled and partly filled shells": 4}, "rms_radius_Å": 1.4, "without_that_electron_it_is_a": "doublet"}}, "breaking": {"a_threshold_is": "The least energy that an electron has to bring, for two parts at rest in their lowest forms. An ion can appear later than that, since no barrier or rate of breaking is calculated, and attachment happens only at the molecule's resonances, which aren't calculated either. A negative threshold means that the step gives out energy. To break a bond into neutrals or an ion pair, an electron usually has to excite the molecule first, which can take several eV more than the energy given. Only the breaks that are listed were calculated, and another, such as one within a ligand or the loss of H2 or HX, may need less.", "breaks": [{"parts": [{"species": "VCl2(OEt)", "name": "dichloro(ethoxo)vanadium", "spins": {"VCl2(OEt)": "triplet", "VCl2(OEt)⁺": "doublet", "VCl2(OEt)⁻": "quartet"}, "in_ωB97M-V_eV": {"adiabatic ionisation energy": 8.57, "adiabatic electron affinity": 2.14}}, {"species": "Cl", "name": "chlorine atom", "spins": {"Cl": "doublet", "Cl⁺": "triplet", "Cl⁻": "singlet"}, "in_ωB97M-V_eV": {"adiabatic ionisation energy": 12.99, "adiabatic electron affinity": 3.59}}], "thresholds": [{"bond dissociation energy at 0 K": "VCl3(OEt) → VCl2(OEt) + Cl", "eV": {"ωB97M-V": 2.98, "PBE0-D3(BJ)": 3.12, "r²SCAN-D4": 3.57, "B2GP-PLYP-D3(BJ)": 3.4, "CCSD(T)": 3.28}, "agreement": "They agree on its sign, and span 0.59 eV (20% of ωB97M-V's).", "of_which_eV": {"zero-point": -0.05, "spin–orbit": -0.04}}, {"dissociative ionisation": "e⁻ + VCl3(OEt) → VCl2(OEt)⁺ + Cl + 2 e⁻", "eV": {"ωB97M-V": 11.55, "PBE0-D3(BJ)": 11.5, "r²SCAN-D4": 11.51, "B2GP-PLYP-D3(BJ)": 11.4, "CCSD(T)": 11.48}, "agreement": "They agree on its sign, and span 0.15 eV (1% of ωB97M-V's).", "of_which_eV": {"zero-point": -0.04, "spin–orbit": -0.04}, "dissociation_energy_of_VCl3(OEt)⁺_into_these_in_ωB97M-V_eV": 2.82}, {"dissociative ionisation": "e⁻ + VCl3(OEt) → VCl2(OEt) + Cl⁺ + 2 e⁻", "eV": {"ωB97M-V": 15.96, "PBE0-D3(BJ)": 16.1, "r²SCAN-D4": 16.6, "B2GP-PLYP-D3(BJ)": 16.29, "CCSD(T)": 16.18}, "agreement": "They agree on its sign, and span 0.64 eV (4% of ωB97M-V's).", "of_which_eV": {"zero-point": -0.05, "spin–orbit": -0.01}, "dissociation_energy_of_VCl3(OEt)⁺_into_these_in_ωB97M-V_eV": 7.24}, {"dissociative attachment": "e⁻ + VCl3(OEt) → VCl2(OEt)⁻ + Cl", "eV": {"ωB97M-V": 0.83, "PBE0-D3(BJ)": 1.12, "r²SCAN-D4": 1.76, "B2GP-PLYP-D3(BJ)": 1.43, "CCSD(T)": 1.36}, "agreement": "They agree on its sign, and span 0.93 eV (112% of ωB97M-V's).", "of_which_eV": {"zero-point": -0.1, "spin–orbit": -0.04}, "dissociation_energy_of_VCl3(OEt)⁻_into_these_in_ωB97M-V_eV": 4.31}, {"dissociative attachment": "e⁻ + VCl3(OEt) → VCl2(OEt) + Cl⁻", "eV": {"ωB97M-V": -0.61, "PBE0-D3(BJ)": -0.4, "r²SCAN-D4": 0.0, "B2GP-PLYP-D3(BJ)": -0.11, "CCSD(T)": -0.24}, "agreement": "They leave its sign open, as one is within 0.05 eV of zero, and span 0.61 eV (100% of ωB97M-V's).", "of_which_eV": {"zero-point": -0.05, "spin–orbit": 0.0}, "dissociation_energy_of_VCl3(OEt)⁻_into_these_in_ωB97M-V_eV": 2.86}, {"ion pair": "e⁻ + VCl3(OEt) → VCl2(OEt)⁺ + Cl⁻ + e⁻", "eV": {"ωB97M-V": 7.96, "PBE0-D3(BJ)": 7.98, "r²SCAN-D4": 7.93, "B2GP-PLYP-D3(BJ)": 7.9, "CCSD(T)": 7.95}, "agreement": "They agree on its sign, and span 0.08 eV (1% of ωB97M-V's).", "of_which_eV": {"zero-point": -0.04, "spin–orbit": 0.0}}]}, {"parts": [{"species": "VCl3", "name": "vanadium trichloride", "spins": {"VCl3": "triplet"}, "notes": ["Its ions weren't calculated here."]}, {"species": "OEt", "name": "ethoxyl radical", "spins": {"OEt": "doublet", "OEt⁺": "singlet", "OEt⁻": "singlet"}, "in_ωB97M-V_eV": {"adiabatic ionisation energy, to OEt⁺ (rearranged)": 6.28, "adiabatic electron affinity": 1.55}, "notes": ["OEt⁺ has 1 stretched or broken C–H bond (1.89 Å) and 1 new O–H contact at a bonding distance (0.98 Å).", "In the search's def2-SVP, the lowest form with the neutral's bonds is a triplet 3.9 eV higher, which may not be a minimum."]}], "thresholds": [{"bond dissociation energy at 0 K": "VCl3(OEt) → VCl3 + OEt", "eV": {"ωB97M-V": 3.08, "PBE0-D3(BJ)": 3.13, "r²SCAN-D4": 3.51, "B2GP-PLYP-D3(BJ)": 3.65, "CCSD(T)": 3.62}, "agreement": "They agree on its sign, and span 0.57 eV (19% of ωB97M-V's).", "of_which_eV": {"zero-point": -0.19, "spin–orbit": 0.0}}, {"dissociative ionisation": "e⁻ + VCl3(OEt) → VCl3 + OEt⁺ (rearranged) + 2 e⁻", "eV": {"ωB97M-V": 9.36, "PBE0-D3(BJ)": 9.54, "r²SCAN-D4": 9.95, "B2GP-PLYP-D3(BJ)": 9.94, "CCSD(T)": 9.93}, "agreement": "They agree on its sign, and span 0.59 eV (6% of ωB97M-V's).", "of_which_eV": {"zero-point": -0.07, "spin–orbit": 0.0}, "dissociation_energy_of_VCl3(OEt)⁺_into_these_in_ωB97M-V_eV": 0.63}, {"dissociative attachment": "e⁻ + VCl3(OEt) → VCl3 + OEt⁻", "eV": {"ωB97M-V": 1.53, "PBE0-D3(BJ)": 1.67, "r²SCAN-D4": 2.01, "B2GP-PLYP-D3(BJ)": 2.05, "CCSD(T)": 1.96}, "agreement": "They agree on its sign, and span 0.52 eV (34% of ωB97M-V's).", "of_which_eV": {"zero-point": -0.18, "spin–orbit": 0.0}, "dissociation_energy_of_VCl3(OEt)⁻_into_these_in_ωB97M-V_eV": 5.0}]}], "notes": ["Some or all of the channels that give an ion of VCl3 are missing here, and they may need much less than those given."]}, "structures": [{"species": "VCl3(OEt)", "spin": "doublet", "⟨S²⟩_in_ωB97M-V": 0.76, "in_ωB97X-D3(BJ)": {"parts": [{"part": "V", "count": 1, "Hirshfeld_charge_e": 0.42, "Hirshfeld_spin": 0.93}, {"part": "Cl", "count": 2, "distances_Å": {"V–Cl": 2.152}, "Hirshfeld_charge_e": -0.15, "Hirshfeld_spin": 0.04}, {"part": "Cl", "count": 1, "distances_Å": {"V–Cl": 2.137}, "Hirshfeld_charge_e": -0.12, "Hirshfeld_spin": 0.0}, {"part": "OEt", "count": 1, "distances_Å": {"V–O": 1.701}, "Hirshfeld_charge_e": -0.01, "Hirshfeld_spin": -0.01}], "angles_degrees": {"Cl–V–Cl": [107, 111], "Cl–V–O": [105, 117]}, "zero_point_energy_eV": 2.049, "atoms_Å": "V 0.000 0.000 0.000; Cl -1.893 -0.736 0.712; Cl -0.093 2.086 -0.452; Cl 1.437 -0.406 1.550; C 0.995 -2.896 -2.694; C 0.574 -2.465 -1.305; O 0.425 -1.036 -1.280; H 1.108 -3.982 -2.718; H 1.949 -2.440 -2.965; H 0.244 -2.607 -3.431; H 1.320 -2.734 -0.551; H -0.387 -2.901 -1.017"}}, {"species": "VCl3(OEt)⁺", "spin": "singlet", "spins_relaxed": ["singlet", "triplet"], "starts_relaxed": {"by the learned potential": 28, "by DFT": 3}, "in_ωB97X-D3(BJ)": {"parts": [{"part": "V", "count": 1, "Hirshfeld_charge_e": 0.53}, {"part": "Cl", "count": 3, "distances_Å": {"V–Cl": 2.069}, "Hirshfeld_charge_e": 0.07}, {"part": "OEt", "count": 1, "distances_Å": {"V–O": 1.622}, "Hirshfeld_charge_e": 0.25}], "angles_degrees": {"Cl–V–Cl": [110], "Cl–V–O": [108, 109]}, "zero_point_energy_eV": 2.069, "atoms_Å": "V 0.000 0.000 0.000; Cl 1.693 1.180 -0.136; Cl -0.517 -0.291 1.982; Cl -1.566 0.893 -1.014; C -0.666 -2.601 -2.590; C 0.358 -2.673 -1.487; O 0.298 -1.439 -0.688; H -0.600 -3.528 -3.165; H -0.465 -1.767 -3.265; H -1.678 -2.520 -2.190; H 1.389 -2.713 -1.842; H 0.174 -3.469 -0.764"}}, {"species": "VCl3(OEt)⁻", "spin": "triplet", "⟨S²⟩_in_ωB97M-V": 2.01, "spins_relaxed": ["singlet", "triplet"], "starts_relaxed": {"by the learned potential": 28, "by DFT": 4}, "in_ωB97X-D3(BJ)": {"parts": [{"part": "V", "count": 1, "Hirshfeld_charge_e": 0.29, "Hirshfeld_spin": 1.81}, {"part": "Cl", "count": 3, "distances_Å": {"V–Cl": 2.273}, "Hirshfeld_charge_e": -0.33, "Hirshfeld_spin": 0.06}, {"part": "OEt", "count": 1, "distances_Å": {"V–O": 1.806}, "Hirshfeld_charge_e": -0.29, "Hirshfeld_spin": 0.04}], "angles_degrees": {"Cl–V–Cl": [108, 109, 111], "Cl–V–O": [106, 109, 113]}, "zero_point_energy_eV": 2.013, "atoms_Å": "V 0.000 0.000 0.000; Cl 0.772 -0.622 2.045; Cl -1.534 1.649 0.250; Cl 1.754 0.718 -1.243; C 1.011 -3.037 -1.073; C -0.396 -2.795 -0.540; O -0.805 -1.459 -0.696; H 1.275 -4.097 -0.995; H 1.742 -2.457 -0.503; H 1.080 -2.730 -2.119; H -0.439 -3.075 0.521; H -1.111 -3.431 -1.081"}}], "notes_on_the_results": {"doubts": ["ωB97M-V is 0.72 eV from CCSD(T) for the vertical ionisation energy (and over 0.35 eV for the adiabatic electron affinity, the anion's vertical detachment energy, the adiabatic ionisation energy and 5 thresholds), so the main value is unsure.", "CCSD(T) is unsure, since its triples move it by 1.24 eV for the vertical ionisation energy (and over 0.6 eV for the vertical electron affinity, the adiabatic electron affinity, the adiabatic ionisation energy, the anion's vertical detachment energy and 7 thresholds).", "OEt keeps 1 imaginary mode, of up to 64i cm⁻¹, which pushing the atoms that way didn't remove."]}, "run_times": ["ωB97X-D3(BJ) relaxations of a neutral species, with its vibrations, and its single points in four functionals and with spin–orbit coupling, and its ions at that structure, its Hartree–Fock orbitals and its dipole in small fields, in PySCF, 2 runs (11 to 12 atoms): 1,670 to 2,390 s each on 8 vCPUs (AMD EPYC, Intel Xeon).", "CCSD(T) in a quadruple-zeta basis, in PySCF, 6 runs (12 atoms): 1,128 to 13,079 s each on 32 vCPUs (AMD EPYC, Intel Xeon).", "search over the ions' shapes, conformers and spins, with the learned potential OrbMol-v2, 3 runs (8 to 12 atoms): 34 to 68 s each on 4 vCPUs (AMD EPYC, Intel Xeon).", "ωB97X-D3(BJ) relaxations of a cation, with its vibrations, and its single points in four functionals and with spin–orbit coupling, in PySCF, 2 runs (11 to 12 atoms): 1,146 to 1,315 s each on 8 vCPUs (AMD EPYC).", "ωB97X-D3(BJ) relaxations of an anion, with its vibrations, and its single points in four functionals and with spin–orbit coupling, in PySCF, 2 runs (11 to 12 atoms): 1,973 to 3,043 s each on 8 vCPUs (AMD EPYC).", "search over shapes, conformers and spins, with the learned potential OrbMol-v2 (11 atoms): 52 s on 4 vCPUs (AMD EPYC).", "CCSD(T) in a quadruple-zeta basis, in PySCF, 7 runs (4 to 11 atoms): 514 to 7,044 s each on 16 vCPUs (AMD EPYC, Intel Xeon).", "ωB97X-D3(BJ) relaxations of a neutral species, with its vibrations, and its single points in four functionals and with spin–orbit coupling, and its ions at that structure, its Hartree–Fock orbitals and its dipole in small fields, in PySCF, 2 runs (1 to 8 atoms): 20 to 363 s each on 4 vCPUs (AMD EPYC).", "CCSD(T) in a quadruple-zeta basis, in PySCF, 6 runs (1 to 8 atoms): 6 to 244 s each on 4 vCPUs (AMD EPYC).", "ωB97X-D3(BJ) relaxations of a cation, with its vibrations, and its single points in four functionals and with spin–orbit coupling, in PySCF, 2 runs (1 to 8 atoms): 14 to 271 s each on 4 vCPUs (AMD EPYC).", "ωB97X-D3(BJ) relaxations of an anion, with its vibrations, and its single points in four functionals and with spin–orbit coupling, in PySCF, 2 runs (1 to 8 atoms): 13 to 289 s each on 4 vCPUs (AMD EPYC).", "ωB97X-D3(BJ) relaxations of a neutral species, with its vibrations, and its single points in four functionals and with spin–orbit coupling, in PySCF (4 atoms): 409 s on 4 vCPUs (Intel Xeon)."]}